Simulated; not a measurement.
{"property": "migration barrier of a dopant or an impurity", "host": "Au", "host_structure": "fcc", "guest": "F", "defect": "interstitial F", "definition": "The highest point of the lowest path that was found on which the guest can travel without end in at least one direction, counted from the defect's lowest form (a form is a relaxed local minimum). As for diffusion in equilibrium, the path needn't pass through that form, though a guest that starts there has to get out of it first. The guest may take a host atom's site while that atom stays beside it (within 3.3 Å for the lowest form, unless the path has a lower one, and about 4.7 Å on the way). It leaves out the energy to form the defect, and any trapping at others.", "method": "Plane-wave PAW DFT in our DFT code, on the host's r²SCAN lattice, with the supercell fixed and all atoms free. Forms were relaxed from many starts and joined by climbing-image elastic bands, in r²SCAN at 420 eV, in 108 sites with 2×2×2 k-points. In all it took 10 relaxations and 10 bands in r²SCAN. r²SCAN's barrier is from single points on the deciding structures, at 520 eV with 4×4×4 k-points. It has no spin polarisation. There is no zero-point, thermal, spin–orbit or added dispersion term.", "known_errors": "r²SCAN missed 13 measured barriers of H, C, N and O in elemental metals by 0.18 eV on average (at worst 0.60 too high). No compound was checked. The search can miss a lower form or path. A second one, with other random starts and twice the effort, moved 3 of 97 barriers by over 0.1 eV. VASP, on the same structures, came within 0.02 eV of 18 r²SCAN barriers of closed-shell defects in hosts with a gap, on average, and 0.11 at worst.", "migration_barrier_eV": {"r2SCAN": 0.38}, "r2SCAN_barrier_is_for_travel": "in all three dimensions", "directions": {"about": "These are r²SCAN's as relaxed, and those by extent count from form A. Directions and planes are in the conventional cell, and stand for their equivalents, which together may span more dimensions than one path does. All but the lowest had a lighter search, and so are upper bounds.", "r2SCAN_barriers_by_extent_of_travel_eV": {"in all three dimensions": 0.31}}, "path": {"about": "Structures and energies here are r²SCAN's as relaxed, before the final single points, and energies count from form A. A letter stands for all of a form's copies by symmetry, and a hop may be taken either way. Up to five of the lowest forms are listed, with those on the path. Other atoms than those named may lie well off their sites.", "forms": {"A": {"r2SCAN_energy_eV": 0.0, "is": "F between the sites. Nearest to the guest are 4 Au at 2.26 Å."}, "B": {"r2SCAN_energy_eV": 0.22, "is": "F between the sites. Nearest to the guest are 6 Au at 2.40 to 2.41 Å."}}, "hops": [{"hop": 1, "between": ["B", "A"], "largest_moves": "F by 1.8 Å", "r2SCAN_energies_along_it_eV": [0.22, 0.29, 0.31, 0.24, 0.09, 0.0], "is_the_highest": true}], "a_sequence_of_hops_that_repeats": [1, 1], "at_the_highest_saddle": "Nearest to the guest are 3 Au at 2.26 Å and 3 Au at 2.66 Å."}, "r2SCAN_as_relaxed_by_sites_in_the_supercell_eV": {"108": 0.31}, "structures": {"about": "The cells are the host's r²SCAN ones. The atoms are those within 4.5 Å of the guest, in Å from it, as r²SCAN relaxed them. The saddle needn't lie beside the lowest form.", "space_group": "Fm-3m (225)", "conventional_cell_ang": [[4.125, 0.0, 0.0], [0.0, 4.125, 0.0], [0.0, 0.0, 4.125]], "supercell_ang": [[0.0, 0.0, 12.374], [12.374, 0.0, 0.0], [0.0, 12.374, 0.0]], "lowest_form": ["F 0.00 0.00 0.00", "Au -1.30 -1.31 -1.31", "Au -1.30 1.31 1.31", "Au 1.31 -1.30 1.30", "Au 1.31 1.30 -1.30", "Au -3.07 1.02 -1.02", "Au -3.07 -1.02 1.02", "Au -1.01 3.07 -1.02", "Au -1.01 1.02 -3.07", "Au -1.01 -3.08 1.02", "Au -1.01 -1.02 3.08", "Au 1.03 3.08 1.02", "Au 1.03 -1.02 -3.08", "Au 1.03 -3.08 -1.02", "Au 1.03 1.02 3.08", "Au 3.08 -1.02 -1.02", "Au 3.08 1.02 1.02"], "highest_saddle": ["F 0.00 0.00 0.00", "Au 0.55 -0.55 2.12", "Au 0.55 2.12 -0.56", "Au -2.12 -0.55 -0.55", "Au 2.59 -0.43 -0.43", "Au 0.43 -2.59 -0.43", "Au 0.43 -0.43 -2.59", "Au -1.68 1.68 1.68", "Au 2.43 1.63 1.63", "Au -1.63 -2.43 1.63", "Au -1.63 1.63 -2.43", "Au 2.49 -2.49 1.62", "Au 2.49 1.62 -2.49", "Au -1.62 -2.49 -2.49", "Au 0.38 3.75 1.71", "Au 0.38 1.71 3.75", "Au -1.72 3.75 -0.39", "Au -1.72 -0.39 3.75", "Au -3.75 -0.39 1.71", "Au -3.75 1.71 -0.39", "Au 2.46 -2.46 -2.46"]}, "warnings_in_any_run_including_those_set_aside": {"cutoff_below_recommended": "The cutoff of 420 eV is below the recommended 500 eV.", "neb_end_point": "The first end point is at least 0.217 eV higher than another geometry on the same side of the energy maximum, so the barrier from this end point is underestimated."}, "run_times": ["a stretch of the search, which is many r²SCAN relaxations and elastic bands, in our DFT code, 2 runs (109 atoms): 2,102 to 6,303 s each on 32 vCPUs (AMD EPYC).", "r²SCAN single point, at the higher cutoff and on the finer mesh, in our DFT code, 3 runs (109 atoms): 468 to 541 s each on 16 vCPUs (AMD EPYC)."]}